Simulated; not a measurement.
{"formula": "ScPO4", "space_group": "I4_1/amd", "property": "a first look at the phonon spectrum and its stability", "method": {"name": "harmonic phonons in a learned potential, starting from the crystal as relaxed in r²SCAN", "program": "the learned potential PET-OMAD", "settings": {"potential": "PET-OMAD"}, "run_in": "PET-OMAD", "by_quantity": ["standard entropy: PET-OMAD, harmonic, on a structure that the potential relaxed and DFT didn't, at 298 K", "heat capacity: PET-OMAD, harmonic, at constant volume, on a structure that the potential relaxed and DFT didn't, at 298 K", "highest phonon at Γ without LO–TO splitting: PET-OMAD, harmonic, on a structure that the potential relaxed and DFT didn't"], "in_general": "The potential, and not DFT, relaxes the crystal. Force constants come from moving each atom in a supercell. A potential has no electric fields or spins, so the LO–TO splitting is missing. In PET-MAD, 14 of 217 non-magnetic crystals known at room temperature have imaginary modes, and nine in ten of the stable ones' entropies lie within 8% of measured ones (CRC Handbook; Robie and Hemingway, 1995). The potential gives the forces, and no DFT is run. Our own scripts relax the crystal, and find the force constants and frequencies at the calculated wavevectors. phonopy interpolates, and the scripts sum over its modes."}, "notes": ["Dispersion: every mode's frequency in cm⁻¹ along three lines from Γ, in the reciprocal axes of the conventional cell, up to the wave that doubles the primitive cell. A point with * is interpolated."], "caution": "Some of these results are doubtful; see the notes after them.", "values": {"has_no_imaginary_phonon_by_a_learned_potential": true, "lowest_optical_phonon_at_Γ_(negative_if_imaginary)_by_a_learned_potential_in_cm⁻¹": 121, "highest_phonon_at_Γ_without_the_LO_shift_by_a_learned_potential_in_cm⁻¹": 1054, "lowest_phonon_among_the_waves_that_double_the_cell_(negative_if_imaginary)_by_a_learned_potential_in_cm⁻¹": 115, "most_imaginary_phonon_(negative_or_0_if_there_is_none)_by_a_learned_potential_in_cm⁻¹": 0, "top_of_the_phonon_spectrum_by_a_learned_potential_in_cm⁻¹": 1149, "mean_phonon_frequency_by_a_learned_potential_in_cm⁻¹": 486, "ratio_of_the_lowest_phonon_gap's_upper_edge_to_its_lower_(1_if_there_is_no_gap)_by_a_learned_potential": 1.11, "zero-point_energy_by_a_learned_potential_in_meV_per_atom": 90.4, "vibrational_entropy_at_298_K_by_a_learned_potential_in_J/(K·mol_of_atoms)": 14.5, "harmonic_heat_capacity_at_298_K_by_a_learned_potential_in_J/(K·mol_of_atoms)": 16.4}, "structure": {"origin_choice": 2, "cell": {"a": 6.591, "c": 5.793}, "sites": [["Sc", "4a", 0, 0.75, 0.125], ["P", "4b", 0, 0.25, 0.375], ["O", "16h", 0, 0.0698, 0.2065]], "relaxed_in": "r²SCAN", "starting_structure": "a measured one from the Crystallography Open Database"}, "notes_on_the_results": {"notes": ["Harmonic phonons in the learned potential PET-OMAD, which learned PBEsol, from moving each atom in a supercell at least 10 Å across. The potential itself relaxed the crystal, to 10.46 Å³ per atom, and every value here is for that structure, which DFT didn't relax. The potential has no electric fields, so a polar insulator's LO–TO splitting is missing, and the top of its spectrum may be too low.", "Stability: no mode is imaginary at the wavevectors that were calculated. Between them the interpolation dips to 11i cm⁻¹ in a few modes, which is probably its own error. A weak instability to a uniform strain can be missed.", "At Γ the optical modes are at 121, 175 (×2), 223 (×2), 238, 251, 271 (×2), 299, 316 (×2), 325, 338, 343 (×2), 404, 450, 468 (×2), 536, 551 (×2), 606, 628, 962 (×2), 963, 982, 1002 (×2), 1047 and 1054 cm⁻¹. The whole spectrum's top is 1149 cm⁻¹.", "On the zone's boundary, where a wave doubles the cell, the lowest mode at each point is 115 cm⁻¹ at q = (0, 0, 1), 143 cm⁻¹ at q = (1/2, 0, 1/2) and 157 cm⁻¹ at q = (1/2, 1/2, 0). The softest has 39% of its kinetic energy on O, 39% on Sc and 22% on P, and moves the atoms mostly perpendicular to c. Sc moves furthest. Here q is in the reciprocal axes of the conventional cell.", "Branches, with each element's share of their kinetic energy: 20 from 0 to 404 cm⁻¹ (61% O, 29% Sc, 10% P); 6 from 448 to 559 cm⁻¹ (81% O, 16% P); 2 from 606 to 649 cm⁻¹ (68% O, 28% P); 8 from 949 to 1149 cm⁻¹ (70% O, 29% P). The widest gap between them spans 300 cm⁻¹. The lowest gap runs from 404 to 448 cm⁻¹, and the frequency of its upper edge is 1.11 times that of its lower edge.", "The mean frequency is 486 cm⁻¹. By element it is 270 for Sc, 625 for P and 505 for O. At 298 K the root-mean-square displacement along one axis, averaged over all directions, is 0.070 Å for Sc, 0.065 Å for P and 0.085 Å for O. No displacement here counts as a value, and each may be far off, since they rest on the longest waves, which the interpolation makes too soft.", "The zero-point energy is 90.4 meV per atom, and the vibrational free energy, with it, is 72 meV per atom at 298 K, 4 at 600 K and −138 at 1000 K. At 298 K the entropy is 14.5 and the heat capacity at constant volume 16.4 J/(K·mol of atoms), which is 66% of 3R. These leave out anharmonicity, thermal expansion and any part of the electrons or spins.", "Along (ζ, 0, 0), ζ = 0: 0 (×3), 121, 175 (×2), 223 (×2), 238, 251, 271 (×2), 299, 316 (×2), 325, 338, 343 (×2), 404, 450, 468 (×2), 536, 551 (×2), 606, 628, 962 (×2), 963, 982, 1002 (×2), 1047, 1054; ζ = 1/2*: 72, 81, 168, 185, 197, 209, 218, 222, 239, 243, 265, 293, 295, 298, 308, 319, 333, 339, 340, 377, 471, 480, 507, 518, 523, 557, 620, 629, 960, 962, 963, 1007, 1013, 1019, 1075, 1076; ζ = 1: 115 (×2), 188 (×2), 221 (×2), 229 (×2), 239 (×2), 244 (×2), 314 (×2), 321 (×2), 327 (×2), 340 (×2), 468 (×2), 500 (×2), 559 (×2), 623 (×2), 955 (×2), 965 (×2), 1015 (×2), 1099 (×2).", "Along (ζ, ζ, 0), ζ = 0: as above; ζ = 1/4*: 50, 99, 121, 144, 184, 200, 221, 233, 242, 257, 272, 279, 296, 301, 314, 324, 335, 337, 342, 391, 463, 484, 492, 527, 528, 551, 618, 630, 960, 961, 962, 995, 1027, 1038, 1051, 1055; ζ = 1/2: 157 (×2), 173 (×2), 211 (×2), 221 (×2), 241 (×2), 263 (×2), 294 (×2), 309 (×2), 337 (×2), 357 (×2), 501 (×2), 506 (×2), 531 (×2), 628 (×2), 967 (×2), 977 (×2), 1055 (×2), 1065 (×2).", "Along (0, 0, ζ), ζ = 0: as above; ζ = 1/2*: 128 (×2), 156, 156 (×2), 176 (×2), 216, 259, 289, 291 (×2), 307, 311 (×2), 314, 347 (×2), 360, 379, 462, 490 (×2), 512, 532 (×2), 623, 648, 962, 965 (×2), 970, 994 (×2), 1042, 1141; ζ = 1: 115 (×2), 188 (×2), 221 (×2), 229 (×2), 239 (×2), 244 (×2), 314 (×2), 321 (×2), 327 (×2), 340 (×2), 468 (×2), 500 (×2), 559 (×2), 623 (×2), 955 (×2), 965 (×2), 1015 (×2), 1099 (×2)."], "on_the_method": {"caveats": ["Stability: no mode is imaginary at the wavevectors that were calculated. Between them the interpolation dips to 11i cm⁻¹ in a few modes, which is probably its own error."]}}, "run_times": {"this_calculation": ["The learned potential PET-OMAD, relaxation, and finite-displacement phonons in a supercell (96 atoms, 72 displacements): 40 s on 4 vCPUs (Intel Xeon).", "phonopy, phonon spectrum and thermal properties from given force constants (12 atoms): 3 s on 4 vCPUs (Intel Xeon).", "phonopy, phonon dispersion from given force constants (12 atoms): 2 s on 4 vCPUs (Intel Xeon).", "Together these used 3.0 vCPU-minutes."]}}